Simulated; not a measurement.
{"formula": "Rb2Cd(SeO3)2", "space_group": "R-3m", "property": "point defect", "of": {"defect": "F on O's site"}, "method": {"name": "r²SCAN supercell at one k-point, searched from several starting structures in PBEsol, corrected for its size, and set against HSE06's band edges", "program": "VASP 6.6.1, with our DFT code for the band edges and the permittivity, and pydefect 0.10.1 for the correction"}, "notes": ["Charges from +1 to −1 were calculated, in a supercell of 66 atoms whose images lie 11.0 Å apart. There, at one mean-value k-point, away from Γ, VASP relaxed eight defect structures with PBEsol, and then, with r²SCAN, the best at each charge that the defect held. A relaxation stops, often at its first step in the second functional, once it is predicted to gain under 4 meV more in the first or 8 meV in the second, and that gain is counted. One that runs out of steps may have up to 50 meV left. The size correction (after Kumagai and Oba) uses a static permittivity of 5.0 to 9.0 by axis.", "The remaining notes are on the crystal's structure and ground state.", "The gap in r²SCAN is typically 20 to 30% too narrow, by our tests."], "caution": "Some of these results are doubtful; see the notes after them.", "values": {"host_band_gap_eV": 5.45, "stable_charges": [1, 0, -1], "transition_levels": [{"charges": "+1/0", "above_valence_band_eV": 2.5, "below_conduction_band_eV": 2.94}, {"charges": "0/-1", "above_valence_band_eV": 3.53, "below_conduction_band_eV": 1.91}], "formation_energy_with_fermi_level_at_valence_band_top_eV": {"+1": -1.2, "0": 1.3, "-1": 4.83}, "formation_energy_with_fermi_level_in_mid_gap_eV": 1.3, "growth_for_these_energies": {"favours_the_defect": "most", "chemical_potentials_from_elements_at_0_K_eV": {"F": -2.73, "O": -1.16}, "in_equilibrium_with": ["elemental Se", "solid RbCdF₃ from the Materials Project", "solid RbSeO₂F from Alexandria"]}, "unpaired_electrons": {"+1": 0, "0": 1, "-1": 0}, "capture_of_a_carrier": {"charge_before": 1, "captures": "electron", "zero_phonon_line_eV": 2.94, "relaxation_energy_eV": 1.94, "mean_phonon_energy_meV": 54, "huang_rhys_factor": 35.7, "classical_barrier_to_nonradiative_capture_eV": 0.13, "emission_peak_if_radiative_eV": 1.0, "emission_width_at_300_K_eV": 0.87}}, "structure": {"cell": {"a": 5.756, "c": 19.718}, "sites": [["Rb", "6c", 0, 0, 0.1968], ["Cd", "3a", 0, 0, 0], ["Se", "6c", 0, 0, 0.3732], ["O", "18h", 0.1546, 0.8454, 0.5903]], "relaxed_in": "r²SCAN", "starting_structure": "a measured one from the Crystallography Open Database"}, "ground_state": {"method": "r²SCAN", "program": "our DFT code", "energy_above_hull_meV_per_atom": 0, "magnetic_order": "none"}, "notes_on_the_results": {"notes": ["Aligned by the mean electrostatic potential, HSE06's valence-band top lies 0.63 eV below r²SCAN's, and its conduction-band bottom 0.37 eV above r²SCAN's, whose gap is 4.44 eV with the supercell's settings. Unless it is said below, a deep level stays put while those edges move, so its depth changes by that edge's shift.", "At a charge of +1, it has 1 Se at 1.87 Å, where O had 1 Se at 1.70 Å. At a charge of 0, with one unpaired electron and 49% of the atoms' spin on one Se, it has 1 Cd at 2.25 Å, 1 Se at 2.46 Å and 3 Rb at 2.71 to 2.95 Å, where O had 1 Se at 1.70 Å, 1 Cd at 2.33 Å and 2 Rb at 3.12 Å, and lies 0.4 Å off the site. At a charge of −1, it has 1 Cd at 2.20 Å and 3 Rb at 2.60 to 2.80 Å, where O had 1 Se at 1.70 Å and 1 Cd at 2.33 Å (of which 1 Se is now 2.80 Å away), and lies 0.6 Å off the site.", "At a charge of +1 the defect can capture an electron from the conduction-band bottom, which frees 2.94 eV. The atoms then move, by 4.8 amu^½ Å in mass-weighted distance, and give 1.94 eV to phonons, so the emission peaks at 1.00 eV. Of that relaxation, 0.37 eV is the correction for the cell's size, mostly for the ions' polarisation beyond it. The motion and its forces are only those within the cell. By the forces that set off that motion, the phonons' mean energy is 54 meV, and so the Huang–Rhys factor is 36. That makes the band 0.77 eV wide at half its height in the cold, and 0.87 eV at 300 K. The two states' parabolas cross 0.13 eV up, which is the classical barrier to capture without light. Any error in HSE06's gap passes into these energies. Stiff modes rule the phonons' mean energy, so the Huang–Rhys factor is a lower bound. The electron is taken from its band's edge, though by this method it first traps itself in this crystal, by 0.82 eV, which would lower the zero-phonon line by as much. In our tests in GaN, this method's emission peaks were 0.15 to 0.9 eV too low.", "F₂ and O₂ are taken as no richer than at 1000 K and 1 bar, and all else is at 0 K. With the Fermi level less than 1.20 eV above the valence-band top, or less than 0.61 eV below the conduction-band bottom, its energy is below zero, so it would form until it had pushed the Fermi level back.", "Only the nearest neighbours are listed, so longer bonds may be left out. HSE06 often makes so wide a gap too narrow, by a few tenths of an eV or, in the widest, by over 2 eV, so levels may lie further from one edge or both than is given, and one just inside the true gap may be missed. The edges' error also passes into the formation energies of charged states, and of those with a shallow or localised carrier."], "on_the_method": {"known_error": "Twenty donors' levels were 0.15 eV from measured ones on average, but the seven deeper than 0.1 eV were 0.4 off and the worst 1.4; formation energies were 0.5 eV off for Schottky and Frenkel pairs, nearly all in halides, and a like calculation of neutral oxygen vacancies was 0.8 eV off."}}, "run_times": {"this_property": ["Our DFT code, r²SCAN single point (11 atoms, 4×4×4 k-mesh): 9 s on 4 vCPUs (Intel Xeon).", "Our DFT code, HSE06 single point with band energies (11 atoms, 36 k-points, bands at 3 k-points): 24 s on 16 vCPUs (Intel Xeon).", "Our DFT code, r²SCAN single point with band energies (11 atoms, 108 k-points, bands at 4 k-points): 11 s on 4 vCPUs (Intel Xeon).", "Our DFT code, r²SCAN DFPT Γ-point phonons, permittivity and Born charges with their ground state (11 atoms, 4×4×4 k-mesh, further k-points of its own for the field's response): 36 s on 16 vCPUs (Intel Xeon).", "pydefect, finite-size charge corrections, 8 runs: 2 to 3 s each on 4 vCPUs (AMD EPYC), summing to 20 s.", "Its runs, timed or not, include those on the perfect crystal, and any on an element, but not those behind its hull of competing phases."]}}